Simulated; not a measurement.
{"formula": "La6RuIr2Br3", "space_group": "C2/m", "property": "orbital make-up of the electronic states", "method": {"name": "r²SCAN+rVV10, with Löwdin's projections of the states", "program": "our DFT code", "known_error": "In our tests on 61 crystals, our DFT code and VASP agreed within 0.05 eV on a centre and 1 point on a share nine times in ten, but another choice of orbitals often changes a share by 10 to 60% of itself, and typically moves a centre by 0.1 eV, or by 0.3 for an early metal's d and 0.7 for a metal's p."}, "notes": ["Our DFT code projects the states on free atoms' orbitals, made orthogonal by Löwdin's method, and our own script averages over energy, so counts and shares are approximate.", "A shell's centre is the mean energy of the middle 80% of its filled states, over all its element's atoms, and its marks are the means around their 10% and 90% points. Its count includes its share of the bonds, so a formally empty shell has one too.", "Energies are from the Fermi level, and states are counted down to −12 eV, or −17 for La 5d and Br 4p. A shell may have gaps between its marks, so its centre is a mean and needn't be a level. Weight in a distant band can pull a mark far out, and the centre too.", "Densities of states are of both spins, and are converged to about 5%, except beside narrow peaks and in dips. Those at the Fermi level are averaged over about 0.1 eV, so beside a steep edge they take in its tail.", "The rest of the states lies in shells that aren't named, such as most elements' outer s, or in no orbital, as between the atoms. Most metals' empty p shells aren't projected on, so their neighbours' counts and shares take in part of that weight.", "The d shell of La is wide enough to take in part of the neighbours' states, so its weight in the filled states and at the Fermi level can be too high.", "The f shell of La is empty in the free atom, so its count is mixed in from other states, and its weight in the filled states and at the Fermi level depends much on the projection.", "These states are calculated without spin–orbit coupling, which would split Br 4p and Ir 5d."], "values": {"filled_shells": {"La 5d": {"electrons_per_atom": 2.0, "centre_eV": -2.29, "lower_mark_eV": -5.1, "upper_mark_eV": -0.3}, "La 4f": {"electrons_per_atom": 0.2, "centre_eV": -2.17, "lower_mark_eV": -3.7, "upper_mark_eV": -0.7}, "Ru 4d": {"electrons_per_atom": 7.5, "centre_eV": -1.78, "lower_mark_eV": -2.6, "upper_mark_eV": -1.4}, "Ir 5d": {"electrons_per_atom": 8.0, "centre_eV": -2.71, "lower_mark_eV": -3.5, "upper_mark_eV": -2.1}, "Br 4p": {"electrons_per_atom": 5.4, "centre_eV": -5.5, "lower_mark_eV": -6.0, "upper_mark_eV": -4.6}}, "states_at_the_fermi_level_per_eV_per_atom": 0.38, "mean_states_per_eV_per_atom_in_ranges_from_the_fermi_level": {"−1.5 to 0 eV": 0.43, "−0.3 to 0 eV": 0.42, "0 to 0.3 eV": 0.3, "0 to 1.5 eV": 0.72}, "shares_at_the_fermi_level_percent": {"La 5d": 66, "La 4f": 5, "Ir 5d": 3, "Br 4p": 2, "Ru 4d": 2, "the rest": 22}, "states_at_the_fermi_level_per_eV_per_atom_of_its_element": {"La 5d": 0.5, "La 4f": 0.04, "Ru 4d": 0.085, "Ir 5d": 0.057, "Br 4p": 0.032}}, "structure": {"cell": {"a": 19.717, "b": 4.154, "c": 9.152, "beta": 111.02}, "sites": [["La", "4i", 0.1528, 0, 0.1096], ["La", "4i", 0.1777, 0, 0.5537], ["La", "4i", 0.4901, 0, 0.7825], ["Ru", "2a", 0, 0, 0], ["Ir", "4i", 0.3331, 0, 0.6656], ["Br", "2c", 0, 0, 0.5], ["Br", "4i", 0.3337, 0, 0.1661]], "relaxed_in": "r²SCAN+rVV10", "starting_structure": "a calculated one from the Alexandria database"}, "ground_state": {"method": "r²SCAN+rVV10", "program": "our DFT code", "energy_above_hull_meV_per_atom": 0, "magnetic_order": "none"}, "notes_on_the_results": {"notes": ["Within 1.5 eV of the Fermi level the density of states, per eV and atom and averaged over about 0.1 eV, is highest (1.25) at +1.40 eV. Within 1.5 eV of the Fermi level it is lowest (0.18) at −0.95 eV."]}, "run_times": {"this_property": ["Our DFT code, r²SCAN+rVV10 single point with density of states (12 atoms, 324 k-points, 2,048-point k-mesh for the density of states): 4.5 min on 16 vCPUs (Intel Xeon)."]}}